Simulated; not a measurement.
{"formula": "KBaGaTe3", "space_group": "Cmcm", "property": "electric field gradients and quadrupole couplings", "method": {"name": "r²SCAN+rVV10", "program": "dft", "known_error": "In our tests on 74 crystals, 83 quadrupole couplings of various elements lay typically 10% from the measured ones, and within 25% four times in five, though small ones can be far off."}, "notes": ["The gradients are for atoms at rest. Vzz is the tensor's principal value of largest size. A coupling is the size of eQVzz/h, for the isotope's tabulated quadrupole moment Q (Stone, IAEA, INDC(NDS)-0833, 2021). A site's number counts its element's sites in the structure's order.", "Spin–orbit coupling is left out, which can move the gradients at and beside Te. In our tests it moved some heavy elements' by next to nothing, and Bi's in Bi₂Se₃ by over half.", "The remaining notes are on the crystal's structure and ground state.", "Without spin–orbit coupling, a narrow gap in r²SCAN+rVV10 of a compound of Sb, Te, Hg or Tl can be too wide as well as too narrow."], "caution": "Some of these results are doubtful; see the notes after them.", "values": {"sites": {"K": {"Vzz_1e21_V_per_m2": 0.83, "asymmetry": 0.81, "isotope": "39K", "quadrupole_coupling_size_MHz": 1.21, "highest_NQR_line_MHz": 0.67}, "Ba": {"Vzz_1e21_V_per_m2": -5.64, "asymmetry": 0.68, "isotope": "137Ba", "quadrupole_coupling_size_MHz": 32.2, "highest_NQR_line_MHz": 17.3}, "Ga": {"Vzz_1e21_V_per_m2": -8.09, "asymmetry": 0.41, "Vzz_axis": "along c", "isotope": "69Ga", "quadrupole_coupling_size_MHz": 33.5, "highest_NQR_line_MHz": 17.2}, "Te1": {"Vzz_1e21_V_per_m2": 34.5, "asymmetry": 0.93}, "Te2": {"Vzz_1e21_V_per_m2": 48.0, "asymmetry": 0.18}}}, "structure": {"cell": {"a": 4.573, "b": 14.918, "c": 13.42}, "sites": [["K", "4c", 0, 0.2626, 0.25], ["Ba", "4a", 0, 0, 0], ["Ga", "4c", 0, 0.5594, 0.25], ["Te", "4c", 0, 0.9467, 0.25], ["Te", "8f", 0, 0.3458, 0.5888]], "relaxed_in": "r²SCAN+rVV10", "starting_structure": "a calculated one from the Open Quantum Materials Database"}, "ground_state": {"method": "r²SCAN+rVV10", "program": "dft", "energy_above_hull_meV_per_atom": 75, "magnetic_order": "none"}, "notes_on_the_results": {"notes": ["By Löwdin's projections, Ga's p orbital along the axis of Vzz holds 0.69 electrons, and the two across it 0.61 each on average. These counts move charge from anions to cations, so they compare only between sites with like neighbours, and to about 0.03 electron. In our tests an imbalance of under 0.2 electron followed the gradient poorly.", "Where the asymmetry is near 1, Vzz's sign and axis say little."]}, "run_times": {"this_property": ["r²SCAN+rVV10 single point with electric field gradients (12 atoms, 96 k-points): 66 s on 4 vCPUs (Intel Xeon).", "r²SCAN+rVV10 single point (12 atoms, 96 k-points): 89 s on 4 vCPUs (Intel Xeon).", "Together these used 10 vCPU-minutes."]}}